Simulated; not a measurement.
{"formula": "Sr6AsP2", "space_group": "Pnnm", "property": "relaxed structure and formation energy", "method": {"name": "r²SCAN+rVV10", "program": "dft"}, "notes": ["A learned potential took the relaxation's first steps, and DFT finished it. No distortion of lower symmetry was looked for, except any that an order of spins or orbitals brings, so the crystal may be unstable against one.", "A label such as Sr1 counts that element's sites, in the structure's order.", "Our list of phases has no other structure of this formula, so none was compared.", "Its gap is called direct or indirect in the zone of the magnetic cell, which is twice as large as the crystal's primitive cell and folds its bands.", "r²SCAN+rVV10 can choose the wrong magnetic order, or give one to a crystal that really has none."], "values": {"formation_energy_eV_per_atom": -1.035, "energy_above_hull_meV_per_atom": 70, "cohesive_energy_eV_per_atom": 3.46, "band_gap_eV": 0.11, "gap_is_direct": false, "least_direct_gap_eV": 0.14, "density_g_per_cm3": 3.11, "volume_Å3_per_atom": 39.34, "magnetic_order": "antiferromagnetic", "kind_of_order_is_decided_in_this_method": true, "net_moment_μB_per_formula_unit": 0.0, "dimensions_of_bonding": 3, "is_polar": false, "nearest_neighbours_Å": {"Sr–P": 3.01, "Sr–As": 3.06}, "neighbours": {"Sr1": "1 As at 3.06 Å and 2 P at 3.07 Å [SrAsP₂, with angles of 94 and 99°]", "Sr2": "2 P at 3.01 and 3.05 Å and 1 As at 3.08 Å [SrP₂As, with angles of 94, 126 and 132°]", "As": "6 Sr (2 at 3.06 and 4 at 3.08 Å) [AsSr₆ octahedron, angles 85 to 95°]", "P": "6 Sr (2 at 3.01, 2 at 3.05 and 2 at 3.07 Å) [PSr₆ octahedron, angles 81 to 99°]"}, "shortest_distances_of_other_pairs_Å": {"Sr–Sr": 3.99}, "lowest_mixture_of_other_formulas": [{"formula": "Sr5P3", "space_group": "P6_3/mcm", "share_of_atoms": 0.593, "formation_energy_eV_per_atom": -1.217, "structure_is_by_analogy": true}, {"formula": "Sr5As3", "space_group": "P6_3/mcm", "share_of_atoms": 0.296, "formation_energy_eV_per_atom": -1.293, "structure_is_from": "the Materials Project"}, {"formula": "Sr", "share_of_atoms": 0.111}], "energy_above_that_mixture_meV_per_atom": 70}, "structure": {"cell": {"a": 7.23, "b": 7.672, "c": 12.767}, "sites": [["Sr", "4g", 0.2188, 0.3414, 0], ["Sr", "8h", 0.2476, 0.8205, 0.1636], ["As", "2a", 0, 0, 0], ["P", "4f", 0, 0.5, 0.1826]], "relaxed_in": "r²SCAN+rVV10", "before_relaxation": {"source": "a calculated one from the Alexandria database", "space_group": "Pnnm", "cell": {"a": 7.278, "b": 7.735, "c": 12.82}, "sites": [["Sr", "4g", 0.2179, 0.3443, 0], ["Sr", "8h", 0.2456, 0.8186, 0.1646], ["As", "2a", 0, 0, 0], ["P", "4f", 0, 0.5, 0.1838]]}}, "notes_on_the_results": {"notes": ["The hull is built from a list of measured and predicted phases of these elements, in the same method. Most of those were relaxed by a learned potential and then loosely by DFT, which in a few left the potential's cell as it was. Unlike the crystal, the competing phases and elements weren't searched for opposed orders of spins that no one atom holds, which could lower some of them.", "Through its 1 As and 2 P, Sr1 shares edges with 3 Sr, and corners with 9 Sr (Sr–P/As–Sr 88 to 180°). Through its 1 As and 2 P, Sr2 shares an edge with 1 Sr, and corners with 13 Sr (Sr–As/P–Sr 86 to 180°).", "The formation energy is relative to fcc Sr (ferromagnetic in r²SCAN+rVV10, unlike the real metal; the moments lower that metal by about 8 meV per Sr atom), grey As and black P (measured enthalpies usually start from red P or else from white P, which lies higher).", "Each spin is spread over several atoms or lies between them. The spin density's absolute value adds up to 1.84 μB per formula unit, and the moments within atomic spheres, without their signs, to 0.14. The state that counts as parallel spins has a net moment of 1.00 μB per formula unit, though part of that state's own spin density is opposed, so that its absolute value adds up to 1.83.", "Another opposed order of its spins, which wasn't relaxed, may lie as low, and would have somewhat different moments and bands.", "Its gap is about as narrow as the smearing of its occupations, which may have narrowed it somewhat."], "on_the_method": {"known_error": "On compounds with a large volume per atom in our tests, it missed measured formation enthalpies by 0.06 eV per atom and volumes by 1.7% on average. Its competing phases and elements may have used any of our builds. Put on one zero, their energies agreed within 0.13 meV per atom in nine of ten, but about one magnetic run in fifty ended in another state."}}, "run_times": {"relaxation_and_ground_state": ["The learned potential PET-MAD, first guess at the structure, which DFT may not use (18 atoms): 9 s on 4 vCPUs (AMD EPYC).", "r²SCAN+rVV10 single point (18 atoms, 18 k-points, spin-polarised): 59 s on 4 vCPUs (Intel Xeon).", "r²SCAN+rVV10 single point, 9 runs (18 atoms, 48 k-points, light settings): from 6 s to 64 s (spin-polarised) on 16 vCPUs, summing to 4.8 min.", "r²SCAN+rVV10 relaxation, 6 runs (18 atoms): from 18 s (120 k-points, 5 steps) to 2.4 min (75 k-points, spin-polarised, 6 steps) on 16 vCPUs, summing to 6.5 min.", "r²SCAN+rVV10 single point, 26 runs (spin-polarised): from 35 s (18 atoms, 24 k-points, light settings) to 25 min (36 atoms, 64 k-points) on 16 vCPUs (Intel Xeon), summing to 76 min.", "r²SCAN+rVV10 relaxation, 2 runs (36 atoms, spin-polarised): 4.3 min (64 k-points, 2 steps) and 6.0 min (32 k-points, 7 steps) on 16 vCPUs (Intel Xeon).", "r²SCAN+rVV10 single point with band energies, 4 runs (36 atoms, 64 k-points, spin-polarised): from 4.2 min (bands at 15 k-points) to 26 min (bands at 89 k-points) on 16 vCPUs (Intel Xeon), summing to 59 min.", "Together these used 42 vCPU-hours."]}}